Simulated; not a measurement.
{"step": "TiF4* → TiF3* + F*", "covered_by": "CH3*, 12 in the cell, or 8.8 a nm²", "face": "C54-TiSi₂(111)", "about": "Part of a network of reactions for the thermal atomic layer deposition of TiSi2 on itself. The slab was cut from the crystal at rev-vdW-DF2's lattice (a = 4.805, b = 8.267, c = 8.541 Å), and is 6.9 Å thick, with its lowest 42% of atoms held and Si outermost. In rev-vdW-DF2 it had the lowest surface energy of 26 endings of 9 low-index faces that aren't polar, each in its smallest cell, at chemical potentials midway between those of the film's equilibria with its two neighbouring solids. In rev-vdW-DF2's tests of this slab with Cl, CO and an adatom, a finer k-mesh than the energies' moved an energy of adsorption by up to 0.01 eV (1.1%), a wider cell (where the site was the same) by 0.006 eV (0.5%), and more held layers by 0.04 eV (3.5%), where the percentages are of those energies' mean size. The film is taken to be this form of the crystal, though it may grow in another, or be amorphous.", "method": "Plane-wave PAW DFT in our DFT code. rev-vdW-DF2 made the structures and vibrations, from starts that learned potentials proposed, and r²SCAN+rVV10, optB88-vdW and RPBE are single points on those structures. optB88-vdW is close kin to rev-vdW-DF2, so their agreement shows little. RPBE has no dispersion, so it binds large fragments too weakly, to the slab and to each other. A star marks what is adsorbed. Energies are electronic, with no zero-point energy unless they say so. PET-MAD ran with D3 dispersion. The slab is Ti24Si48, with its lowest 30 atoms held, in a cell of 1.36 nm² by 27.5 Å, with a dipole correction. Its k-mesh is 2×2 shifted for structures and 3×3 for energies, which are extrapolated from a Gaussian smearing of 0.2 eV. Each energy had a search for lower electronic states. rev-vdW-DF2's also tested for a magnet, and the other methods have spin only where it found one. In a bond or a structure the slab's atoms are marked (s) and the layer's (l), and z is from the slab's highest atom under the layer alone. Atoms count as bonded within 1.22 times the sum of their covalent radii plus 0.1 Å, and hollows of different stacking aren't told apart. Wavenumbers are with the slab held still, so by the reduced mass the stretch of a bond to one of its atoms is too low, by up to about half where that atom is much the lighter. The layer is held still too, so the stretch of a heavy atom's bond to one of its light atoms can be several times too low. The layer's copies are spectators, and whatever the equation names is added to them. Every structure has that same count, which stay whole on the slab but are arranged anew, and its energy is taken against the layer alone, as its own search arranged it, which needn't be the lowest way. What is added can squeeze the spectators into the rest of a small cell, which can cost more than on a wide face at this coverage. Only a metal atom that is added, bare or in a complex, may bond to spectators, and not if one of its ligands is their like. Any other bond to one counts as another species, and so as another step. Whether such a layer would form, or last at a process's temperature, isn't tested here. Each reactant and product is at its lowest found, in a cell of its own with the whole layer. But TiF4* was sought by landing the free molecule, so a lower form may lie behind a barrier. A path may pass through such a form, and the values still count from the given one.", "the_layer_alone_in_rev-vdW-DF2": {"copies_by_their_bonds": {"C to 1 Si": 8, "C to 1 Si and 1 Ti; H to 1 Ti": 4}, "it_rebuilds_the_face": "It moves atoms of the slab by up to about 1.4 Å."}, "search": "The learned potential PET-MAD began 18 scans and 40 guesses with the bonds half made, tried tops in 64 further arrangements of the spectators, and refined the lowest. DFT tried 2 of its lowest paths, and a lower one may exist. Moves between sites, of the spectators too, are taken to be faster than the step.", "known_errors": ["Against 15 barriers of small molecules on Ru, Rh, Ir and NiAl, derived from measurements (three are those of functionals that match molecular beams, one of them RPBE), the mean absolute error was 0.41 eV (46% of the mean size) in rev-vdW-DF2, 0.50 (55%) in r²SCAN+rVV10, 0.35 (39%) in optB88-vdW and 0.16 (18%) in RPBE. On average rev-vdW-DF2 put the 7 from the gas 0.56 eV (77%) too low, the 5 splittings on the surface 0.29 eV (31%) too low and the 3 recombinations 0.28 eV (22%) too high. In rev-vdW-DF2, 29 differences between them of over 0.2 eV (0.87 on average) were 58% off, and 86% had the right sign. So rev-vdW-DF2 missed our pass mark (0.2 eV and 25%, with differences under 50% off and 85% right in sign). RPBE met it. Trends between faces are barely tested. No measured case had a halogen, a precursor or a large ligand, or was on Mo or a silicide.", "In all 26 whole reactions that were checked against tabulated enthalpies (of metal halides, carbonyls and RuO₄), all four methods put the way from the gaseous precursor to the film too far uphill, by a mean 1.6 to 1.9 eV a molecule (47% to 57% of the mean size). Their spread doesn't show this error, and how it's shared among the steps is unknown.", "That check is of clean faces. Among spectators only two values were checked, water's binding among O on Ru and CO's barrier to burning among O on Rh (with 0.44 of a layer, against the measured 0.5), and the mean absolute error was 0.18 eV (20% of the mean size) in rev-vdW-DF2, 0.33 (37%) in r²SCAN+rVV10, 0.18 (21%) in optB88-vdW and 0.27 (30%) in RPBE. These are too few for a pass.", "A lower arrangement may exist. A fragment that is no step's reactant has seldom had such a start.", "Of 161 random states and tops on covered faces, a search twice as long from another seed found one lower by over 0.1 eV for 29 (18%), by 1.12 eV at most, and only a higher one for 25. It found one for 1 of the 2 that had none.", "In 14 random cases with no spin in the narrower cells, VASP's r²SCAN+rVV10 gave the saddles' heights over their two ends within 0.008 eV of this program's on average (1.0% of their mean size), and 0.04 eV at worst."], "outcome": "The top is a saddle that was converged on DFT's forces, with a negative curvature along its mode. DFT relaxations from its two sides gave the structures before and after it. Those could stop at 0.05 eV/Å, so either may be a shelf and no true minimum. It's the highest point of a path of several stages, not all of which DFT followed.", "top_above_the_reactants_eV": {"covered": {"rev-vdW-DF2": 1.35, "r²SCAN+rVV10": 1.13, "optB88-vdW": 1.42, "RPBE": 2.45, "range": "1.32 eV, 83% of their mean size (0.29 eV without RPBE)"}, "clean": {"rev-vdW-DF2": 0.17, "r²SCAN+rVV10": 0.16, "optB88-vdW": 0.12, "RPBE": 0.58}}, "top_above_the_free_molecule_eV": {"covered": {"rev-vdW-DF2": 1.06, "r²SCAN+rVV10": 0.79, "optB88-vdW": 1.02, "RPBE": 2.52, "range": "1.73 eV, 128% of their mean size (0.27 eV without RPBE)", "signs": "agree"}, "clean": {"rev-vdW-DF2": -0.05, "r²SCAN+rVV10": -0.12, "optB88-vdW": -0.19, "RPBE": 0.68}}, "rise_of_the_top_from_the_clean_face_eV": {"rev-vdW-DF2": 1.11, "r²SCAN+rVV10": 0.91, "optB88-vdW": 1.21, "RPBE": 1.85, "range": "0.94 eV, 74% of their mean size (0.30 eV without RPBE)", "signs": "agree"}, "rates": {"about": "By transition-state theory, at kT/h over the highest in free energy of the top and the two sides, with no tunnelling, diffusion or count of equivalent paths. Where two fragments meet, a constant is per site, and is to be multiplied by both coverages. The adsorbate's atoms vibrate harmonically on a rigid slab, with imaginary modes and those under 50 cm⁻¹ raised to that, which understates the entropy of what is loosely bound. They leave out the layer's own vibrations and the entropy of its arrangements. The products apart have no energy here, so no rise to them is counted.", "°C": [200, 300, 400], "forward": {"rev-vdW-DF2_zero_point_change_to_the_top_eV": 0.0, "rev-vdW-DF2_prefactor_over_the_top_at_300_°C_per_s": "4.1e+10", "log10_rate_constant_per_s": {"rev-vdW-DF2": [-3.7, -1.3, 0.5], "r²SCAN+rVV10": [-1.5, 0.6, 2.1], "optB88-vdW": [-4.6, -1.9, -0.1], "RPBE": [-15.5, -10.9, -7.7], "range": [14.0, 11.5, 9.8], "range_without_RPBE": [3.1, 2.5, 2.2]}}, "from_the_gas": {"about": "Of an ideal gas that is trapped at every collision, and then either leaves or takes this step, on 15 sites a nm². It assumes a free way to where the path begins, which may be a ready hole in the layer, so the real chance may be orders of magnitude lower.", "collisions_per_site_and_s_at_10_Pa": [7300.0, 6600.0, 6100.0], "log10_chance_per_collision_if_the_way_in_is_free": {"rev-vdW-DF2": [-16.0, -13.9, -12.3], "r²SCAN+rVV10": [-13.1, -11.5, -10.3], "optB88-vdW": [-15.6, -13.5, -12.0], "RPBE": [-31.6, -26.7, -23.3], "range": [18.5, 15.2, 13.0], "range_without_RPBE": [2.9, 2.4, 2.0]}}}, "in_rev-vdW-DF2": {"apart": {"TiF4*": "it lies clear of the slab"}, "along_the_path": {"before": {"eV_against_the_top_on_the_structures_mesh": -0.06, "parting_Ti1–F5_Å": 2.15, "bonded": "Ti to 1 Si; F to 1 Si"}, "top": {"eV_against_the_top_on_the_structures_mesh": 0.0, "parting_Ti1–F5_Å": 2.79, "bonded": "Ti to 1 Si; F to 1 Si"}, "after": {"eV_against_the_top_on_the_structures_mesh": -0.07, "parting_Ti1–F5_Å": 3.48, "bonded": "Ti to 1 Si; F to 1 Si"}}, "at_the_top": {"bonds_to_the_slab_Å": {"Ti1–Si(s)": [2.63], "F5–Si(s)": [1.72]}, "own_bonds_Å": {"Ti1–F2": 1.77, "Ti1–F3": 1.78, "Ti1–F4": 1.79}, "bader_charge_e": -0.74, "bader_charges_e": {"Ti1": 2.02, "F2": -0.62, "F3": -0.62, "F4": -0.63, "F5": -0.89}, "work_function_eV": {"the_layer_alone": 3.79, "with_it": 4.37}, "wavenumbers_cm-1": "14i 69 85 112 128 134 179 197 216 246 250 451 643 689 716", "to_the_nearest_spectators_Å": ["F5–H(l) 2.23", "F5–H(l) 2.24", "Ti1–H(l) 2.44"], "structure_Å": "Ti1 0.00 0.00 2.11; F2 1.65 -0.29 2.69; F3 -0.93 -1.35 2.80; F4 -0.77 1.43 2.87; F5 0.78 2.43 0.98; Si(s) 0.08 -0.68 -0.43; Si(s) 0.46 3.26 -0.49; H(l) 2.85 3.24 1.17; H(l) 2.72 1.35 1.24; H(l) -2.19 -0.22 1.06"}}, "notes_on_the_results": {"doubts": ["TiF4*, with the layer, moves an atom of the slab by about 1.43 Å, so it doesn't simply lie on the face as that was cut.", "The top, with the layer, moves an atom of the slab by about 1.9 Å, so it doesn't simply lie on the face as that was cut."]}, "run_times": ["a search for a fragment's layers with the learned potential PET-MAD (168 atoms): 6,295 s on 16 vCPUs (AMD EPYC).", "anneals by molecular dynamics, and relaxations with a learned potential, and not DFT (120 atoms): 109 s on one shared H100.", "relaxations with a learned potential, and not DFT (120 atoms): 1 s on one shared H100.", "rev-vdW-DF2 relaxation of a slab in our DFT code, 5 runs (120 atoms): 94 to 316 s each on 16 vCPUs (AMD EPYC, Intel Xeon).", "rev-vdW-DF2 single point on a slab in our DFT code, with a search for lower electronic states, 4 runs (120 to 125 atoms): 34 to 384 s each on 16 vCPUs (AMD EPYC, Intel Xeon).", "a search for a fragment's poses with the learned potential PET-MAD (77 atoms): 399 s on 16 vCPUs (AMD EPYC).", "a search for a step's saddles with the learned potential PET-MAD, 2 runs (77 to 125 atoms): 1,750 to 3,341 s each on 16 vCPUs (AMD EPYC).", "a search for a fragment's poses among spectators with the learned potential PET-MAD (125 atoms): 1,448 s on 16 vCPUs (AMD EPYC).", "rev-vdW-DF2 search for a saddle and its ends in our DFT code, with the learned potential PET-MAD choosing the steps (125 atoms): 966 s on 16 vCPUs (Intel Xeon).", "r²SCAN+rVV10 single point on a slab in our DFT code, with a search for lower electronic states, 2 runs (120 to 125 atoms): 152 to 161 s each on 16 vCPUs (AMD EPYC).", "optB88-vdW single point on a slab in our DFT code, with a search for lower electronic states, 2 runs (120 to 125 atoms): 55 to 63 s each on 16 vCPUs (AMD EPYC).", "RPBE single point on a slab in our DFT code, with a search for lower electronic states, 2 runs (120 to 125 atoms): 40 to 47 s each on 16 vCPUs (AMD EPYC).", "rev-vdW-DF2 force constants of an adsorbate by finite differences in our DFT code (125 atoms): 931 s on 16 vCPUs (Intel Xeon)."]}